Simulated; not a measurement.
{"formula": "BiGaTe", "space_group": "Cm", "property": "point defect", "of": {"defect": "Br on Te's site", "site": ["Te", "2a", 0.2502, 0, 0.6809]}, "method": {"name": "HSE06 supercell at one k-point, with the atoms held where r²SCAN+rVV10 left them after a search in PBEsol, and corrected for its size", "program": "VASP 6.6.1, with our DFT code for the band gap and the permittivities, and pydefect 0.10.1 for the correction"}, "notes": ["Charges from +1 to −1 were calculated, in a supercell of 48 atoms whose images lie 10.8 Å apart. There, at one mean-value k-point, away from Γ, VASP relaxed 13 defect structures with PBEsol, and then, with r²SCAN+rVV10, the best at each charge that the defect held. A relaxation stops, often at its first step in the second functional, once it is predicted to gain under 4 meV more in the first or 8 meV in the second, and that gain is counted. One that runs out of steps may have up to 50 meV left. The size correction (after Kumagai and Oba) uses a static permittivity of 9.5 to 13.8 by axis. Of two sites it is on the one that is lowest at a charge of +1, by 0.04 eV in PBEsol. Its other charges were started only there, and on another site its levels may differ.", "Only the nearest neighbours are listed, so longer bonds may be left out.", "The remaining notes are on the crystal's structure and ground state.", "The ground state's two gaps alone don't show whether spin–orbit coupling has inverted the bands.", "Without spin–orbit coupling, the gap in r²SCAN+rVV10 of a compound of Pb, Bi or Po can be far wider than the real one, as it is in PbTe and Bi₂Te₃.", "With spin–orbit coupling a gap in r²SCAN+rVV10 is usually too narrow, unless the bands are inverted, so it needn't be nearer the real one than the gap without."], "caution": "Some of these results are doubtful; see the notes after them.", "values": {"host_band_gap_eV": 1.5, "stable_charges": [1, -1], "further_charges_may_be_stable": true, "transition_levels": [{"charges": "+1/-1", "above_valence_band_eV": 1.4, "below_conduction_band_eV": 0.1}]}, "structure": {"cell": {"a": 16.307, "b": 4.151, "c": 6.856, "beta": 115.49}, "sites": [["Bi", "2a", 0, 0, 0], ["Bi", "2a", 0.4931, 0, 0.678], ["Ga", "2a", 0.1836, 0, 0.2512], ["Ga", "2a", 0.674, 0, 0.7872], ["Te", "2a", 0.2502, 0, 0.6809], ["Te", "2a", 0.7798, 0, 0.2101]], "relaxed_in": "r²SCAN+rVV10", "starting_structure": "a calculated one from the Alexandria database"}, "ground_state": {"method": "r²SCAN+rVV10", "program": "our DFT code", "energy_above_hull_meV_per_atom": 52, "magnetic_order": "none"}, "notes_on_the_results": {"notes": ["VASP then ran HSE06 on three of the defect's structures and on the perfect cell, with the atoms held. Those are the states that were stable in r²SCAN or might become so, and the hybrid hasn't tested any other charge. The valence-band top is the perfect cell's highest level, moved by r²SCAN's step from its k-point to the true top, and the gap of 1.5 eV is HSE06's by our DFT code. These values leave out spin–orbit coupling, which narrows the ground state's gap by 0.59 eV.", "As the Fermi level rises through the gap, the defect's charge goes from +1 to −1. (+1/−1) lies 1.40 eV above the valence-band top and 0.10 eV below the conduction-band bottom. It takes more than one electron at once, but there the charge 0 lies 0.07 eV higher, so near that a negative U isn't shown.", "Counting from the valence-band top, the study from r²SCAN+rVV10's energies, in the same gap, has (+1/−1) at 1.29 eV. Not all of that study's levels are settled.", "At a charge of +1, it has 3 Ga at 2.70 to 2.74 Å, where Te had 3 Ga at 2.67 Å, and lies 0.5 Å off the site. At a charge of −1, it has 2 Ga at 2.58 to 2.60 Å, where Te had 3 Ga at 2.67 Å (of which 1 Ga is now 3.35 Å away), and lies 0.6 Å off the site, and 3 Bi atoms have moved 0.8 to 0.9 Å off their sites.", "The level (+1/−1) lies so near the conduction-band bottom that the charge −1 may not be stable."], "on_the_method": {"known_error": "Twenty donors' levels were 0.13 eV from measured ones on average, but the eight deeper than 0.1 eV were 0.3 off and the worst 1.2."}}, "run_times": {"this_property": ["Our DFT code, r²SCAN single point, 2 runs (6 atoms): 8 s (48 k-points) and 18 s (200 k-points) on 4 vCPUs (AMD EPYC).", "Our DFT code, r²SCAN single point with band energies, 5 runs (6 atoms): from 10 s (48 k-points, bands at 11 k-points) to 24 s (135 k-points, bands at 4 k-points) on 4 vCPUs, summing to 90 s.", "Our DFT code, HSE06 single point with band energies (6 atoms, 80 k-points, bands at 5 k-points): 3.4 min on 16 vCPUs (Intel Xeon).", "Our DFT code, r²SCAN DFPT Γ-point phonons, permittivity and Born charges with their ground state (6 atoms, 135 k-points, 525-point k-mesh for the density and further k-points of its own for the field's response): 2.6 min on 16 vCPUs (Intel Xeon).", "pydefect, finite-size charge corrections, 15 runs: 2 to 3 s each on 4 vCPUs (Intel Xeon), summing to 31 s.", "Its runs, timed or not, include those on the perfect crystal, and the semilocal search for the defect's structures."]}}